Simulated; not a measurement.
{"formula": "Sr2CrRuO6", "space_group": "C2/m", "property": "refractive index and optical absorption", "method": {"name": "r²SCAN+U by independent particles, moved to HSE06's gap, without excitons, local fields, phonons or spin–orbit coupling", "program": "dft", "known_error": "We have no test on magnets, and in our tests on 54 other crystals with direct gaps over 1.2 eV, it missed the refractive index measured below the gap by 3% on average."}, "notes": ["In a magnet one shift for all transitions is crude, and those within an ion's own shell, which colour many such crystals, are missing.", "The onsets share the error of HSE06's gap. In our tests on 44 magnetic insulators of 3d metals, HSE06 missed the measured gap, mostly an edge of absorption, by 0.7 eV on average, and was usually too wide.", "Coordinates of k are in the reciprocal axes of the conventional cell.", "The remaining notes are on the crystal's structure and ground state.", "r²SCAN+U can choose the wrong magnetic order, or give one to a crystal that really has none."], "caution": "Some of these results are doubtful; see the notes after them.", "values": {"refractive_index_at_long_wavelengths": 2.58, "electronic_permittivity": 6.68, "refractive_index_at_589_nm": 3.08, "refractive_index_at_589_nm_by_polarisation": {"along b": 3.07, "nearly perpendicular to the ab plane": 3.08, "at 6° from a": 3.09}, "birefringence_at_long_wavelengths": 0.011, "birefringence_at_589_nm": 0.023, "abbe_number": null, "onset_of_direct_absorption_at_1_per_μm_eV": 2.3, "onset_above_band_gap_eV": 0.26, "onset_of_direct_absorption_at_10_per_μm_eV": 2.48, "direct_absorption_at_589_nm_per_μm": 0.0064, "efficiency_of_an_ideal_solar_cell_0.5_μm_thick_by_direct_absorption_percent": 15.3}, "structure": {"cell": {"a": 9.524, "b": 5.493, "c": 5.522, "beta": 125.43}, "sites": [["Sr", "4i", 0.2501, 0, 0.7492], ["Cr", "2a", 0, 0, 0], ["Ru", "2d", 0, 0.5, 0.5], ["O", "4i", 0.2508, 0, 0.2141], ["O", "8j", 0.0189, 0.2507, 0.2698]], "relaxed_in": "r²SCAN+U (U = 1 eV on Cr)", "starting_structure": "a calculated one from the Alexandria database"}, "ground_state": {"method": "r²SCAN+U", "program": "dft", "energy_above_hull_meV_per_atom": 0, "magnetic_order": "ferrimagnetic"}, "notes_on_the_results": {"notes": ["Every transition is moved up by 1.00 eV, which makes the least direct gap 2.10 eV, as in HSE06. The band gap in HSE06 is 2.04 eV, and without phonons nothing is absorbed between the two.", "The transition across r²SCAN+U's least direct gap, at the zone-boundary point k = (0.5, 0.5, −0.5), is forbidden or nearly so: its Kane energy 2|p|²/m is under 0.01 eV. The first transition at that point whose mean Kane energy is 1 eV or more lies 1.76 eV higher.", "The polarisations' onsets lie close together: their spread, from where one reaches 1 per μm to where all do, is 0.04 eV.", "Up to 9 eV, the mean ε₂, smoothed by 0.1 eV, has peaks of 12 at 2.7 eV, 6.5 at 4.1 eV, 4.1 at 5.4 eV and 5.5 at 7.3 eV.", "Light of 589 nm lies above the direct gap, so the index there is the real part of a complex one, which we haven't tested and which can change fast with the wavelength. The mean index rises by 1.5881 from 656 to 486 nm, for an Abbe number of 1.3, which doesn't count, since the crystal absorbs at or near those wavelengths.", "Sunlight (AM1.5G) offers 13.6 mA/cm² above the band gap of 2.04 eV, of which a film 500 nm thick on a mirror, with no reflection at its front, absorbs 9.6 by direct transitions. With only the radiative loss of a perfect absorber with that gap, a film's efficiency would be 15.3%.", "HSE06 can hold up moments and open a false gap in a compound of a 4d or 5d metal that is really a metal, as many ruthenates and molybdates are.", "The remaining notes are on the crystal's structure and ground state.", "The crystal's relaxation began in space group P2_1/c with 20 atoms in the primitive cell, and ended within 0.03 Å of the higher symmetry of space group C2/m.", "The crystal has moments on Ru, which has no U, and in our tests on such compounds the gap in r²SCAN+U was typically a third of HSE06's.", "The ground state leaves out spin–orbit coupling, which is strong on Ru, and can change or remove the moments, and with them the order and any gap."]}, "run_times": {"this_property": ["HSE06 single point with band energies (10 atoms, 4×4×4 k-mesh, bands at 3 k-points, spin-polarised): 26 s on 16 vCPUs (AMD EPYC).", "r²SCAN+U single point with independent-particle optics (10 atoms, 300 k-points, 150-point k-mesh for the optics, 91 bands, k·p interpolation between the k-points, spin-polarised): 32 s on 16 vCPUs (AMD EPYC).", "r²SCAN+U single point with independent-particle optics (10 atoms, 300 k-points, 1 k-point for the optics, 34 empty bands, spin-polarised): 17 s on 16 vCPUs (AMD EPYC).", "Together these used 20 vCPU-minutes."]}}